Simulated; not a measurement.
{"material": "amorphous Si₅₈N₄₂ at 2.911 g/cm³", "family": "covalent amorphous films", "design": {"base": "Si", "second": "N", "second_percent": 42, "third": null, "third_percent": 0, "fourth": null, "fourth_percent": 0, "packing": 105}, "nominal_atomic_percent": {"N": 42.0, "Si": 58.0}, "method": "One cell of this glass, which learned potentials quenched from the melt and DFT then relaxed. One cell's values scatter about the glass's. Springs hindered gas molecules from forming while it was hot, and where there is Si they also hinder any O from bonding to C or H. The density is an input. So fast a quench leaves far more dangling bonds than a real film has, and the composition may really crystallise or unmix. VASP then calculated the cells in r²SCAN+rVV10 at one k-point, without spin. A cell counts as relaxed if no force is over 0.15 eV/Å. A learned potential proposes how the ions follow a strain or a field, and directions in which it slides are pinned. That can leave one cell's modulus a fifth too high. The moduli are Voigt's averages, an upper bound. Neighbours are counted within 0.4 Å of the sum of their covalent radii but not across four-membered rings, and their means are over the atoms other than hydrogen. The mean bond length averages each kind of bond's median, and leaves out bonds to hydrogen. The formation energy is from the elements' crystals and molecules, whose runs had their own cutoff and k-meshes, with no correction. The electrons' responses are plain r²SCAN's. The spectrum is of independent electrons on a finer mesh, with the empty bands raised by HSE06's shift. The index is at 633 nm, from ε∞ in a finite field, with that spectrum's dispersion. A defect's absorption can pull a cell's index below √ε∞.", "check_against_measurements": {"summary": "Against measurements on deposited films, at their measured densities, this method's mean error, and its root-mean-square error in a change, were: Young's modulus 15% high and 31% (9 cases, and 4 with no value); index 31% high and 76% (10 cases, and 7 with no value); dielectric constant κ 4% low and 23% (13 cases, and 1 with no value). Over amorphous materials of all sorts, they were 1% high and 2% for 50 bond lengths, and 1% high and 13% for 53 coordination numbers. The index did no better than predicting no change. No formation energy or thermal conductivity was compared.", "properties": {"Young's modulus": {"bar": "missed, with an error in a change of 31%, against a bar of 22% and 143% for predicting no change", "least_change_taken_as_resolved": "37%"}, "dielectric constant κ": {"bar": "missed, with an error in a change of 23%, against a bar of 15% and 40% for predicting no change", "least_change_taken_as_resolved": "27%"}, "mean bond length": {"bar": "missed, with an error in a change of 2.7% among films, against a bar of 2% and 22% for predicting no change", "least_change_taken_as_resolved": "4%"}, "mean coordination number": {"bar": "missed, with an error in a change of 13% (15% among films), against a bar of 10% and 69% for predicting no change", "least_change_taken_as_resolved": "17%"}}, "failed": {"refractive index": "an error in a change of 76%, against a bar of 3.5% and 18% for predicting no change"}}, "atoms_in_the_cell": {"N": 42, "Si": 58}, "density_g_per_cm3": 2.911, "youngs_modulus_gpa": 214.482, "mean_coordination": 3.66, "mean_bond_length_angstrom": 1.929, "formation_energy_ev_per_atom": -0.638, "pressure_gpa": 3.025, "bulk_modulus_gpa": 146.369, "shear_modulus_gpa": 85.398, "failures": [], "structure_from_the_learned_potential": {"cubic_cell_side_angstrom": 10.814, "positions_angstrom": {"N": [[10.77, 10.731, 1.859], [9.484, 4.78, 9.717], [7.601, 3.609, 0.68], [8.643, 10.441, 0.095], [10.551, 7.25, 8.252], [10.386, 0.325, 8.898], [1.922, 3.93, 6.443], [0.102, 9.488, 6.585], [10.125, 2.044, 0.144], [0.41, 2.921, 8.595], [9.015, 2.349, 4.594], [6.341, 4.497, 5.661], [3.222, 4.553, 9.191], [0.822, 6.189, 5.058], [8.966, 5.388, 4.147], [8.67, 8.738, 2.144], [5.929, 3.913, 9.305], [1.439, 6.585, 10.216], [0.305, 6.476, 2.297], [7.857, 1.783, 9.348], [2.013, 9.142, 8.855], [9.443, 0.965, 6.49], [1.428, 2.099, 2.245], [3.086, 1.925, 4.792], [7.236, 10.772, 5.031], [4.364, 2.844, 7.197], [0.836, 8.805, 3.848], [2.385, 6.594, 7.544], [8.25, 0.799, 2.567], [1.623, 0.705, 10.442], [1.539, 8.796, 0.954], [1.065, 3.988, 0.242], [2.112, 1.097, 7.561], [8.649, 6.046, 1.368], [5.238, 0.586, 3.318], [10.157, 3.759, 2.433], [0.709, 0.684, 4.707], [2.562, 10.655, 2.867], [6.997, 2.034, 6.742], [9.159, 7.394, 5.803], [2.666, 9.69, 5.964], [10.063, 4.89, 6.883]], "Si": [[4.356, 3.263, 8.957], [5.715, 2.921, 6.066], [1.95, 1.261, 3.66], [4.699, 1.785, 0.052], [9.952, 5.888, 5.447], [9.102, 10.383, 1.736], [4.641, 7.066, 10.251], [7.866, 9.397, 7.926], [1.071, 9.852, 5.24], [6.748, 2.715, 10.293], [4.839, 8.325, 1.559], [8.191, 5.078, 0.05], [9.857, 10.534, 7.449], [6.874, 0.038, 3.351], [1.005, 1.307, 8.88], [4.625, 3.147, 2.029], [6.315, 5.591, 9.694], [6.875, 3.609, 2.31], [4.375, 10.292, 0.199], [8.805, 2.51, 2.919], [9.706, 5.415, 2.58], [9.521, 5.773, 8.289], [5.113, 10.43, 7.977], [5.696, 5.806, 6.662], [7.411, 7.597, 5.823], [0.318, 3.526, 6.954], [0.637, 1.226, 0.965], [0.579, 7.351, 0.721], [6.953, 8.678, 2.579], [6.289, 9.672, 6.028], [9.202, 0.94, 10.003], [3.134, 4.895, 1.94], [9.082, 7.644, 0.829], [2.302, 5.081, 10.578], [7.409, 6.786, 8.088], [2.843, 2.431, 6.472], [1.199, 9.689, 2.403], [4.137, 6.731, 5.115], [8.067, 1.329, 5.623], [1.223, 7.12, 3.638], [5.7, 8.994, 9.646], [3.454, 6.907, 2.911], [2.776, 10.24, 7.595], [7.015, 0.952, 8.091], [3.818, 5.973, 8.34], [4.098, 9.034, 5.2], [4.168, 10.063, 3.068], [4.681, 2.076, 4.078], [7.955, 9.037, 10.147], [7.213, 5.037, 4.161], [1.043, 3.742, 1.968], [6.208, 7.031, 3.959], [2.153, 5.631, 6.086], [2.2, 9.842, 10.467], [9.87, 8.253, 7.065], [10.589, 3.501, 10.072], [1.407, 7.452, 8.69], [10.457, 1.844, 5.452]]}}, "structure_relaxed_by_dft": {"cubic_cell_side_angstrom": 10.814, "positions_angstrom": {"N": [[10.772, 10.739, 1.854], [9.465, 4.765, 9.697], [7.57, 3.621, 0.684], [8.64, 10.428, 0.069], [10.555, 7.246, 8.245], [10.401, 0.322, 8.894], [1.922, 3.917, 6.428], [0.094, 9.524, 6.559], [10.131, 2.042, 0.13], [0.411, 2.917, 8.58], [9.031, 2.355, 4.568], [6.366, 4.535, 5.704], [3.204, 4.483, 9.207], [0.816, 6.202, 5.068], [8.941, 5.433, 4.133], [8.662, 8.748, 2.106], [5.914, 3.821, 9.309], [1.412, 6.572, 10.227], [0.282, 6.476, 2.3], [7.86, 1.767, 9.347], [2.0, 9.129, 8.851], [9.47, 1.029, 6.492], [1.414, 2.136, 2.248], [3.109, 1.919, 4.784], [7.272, 10.802, 4.982], [4.363, 2.813, 7.193], [0.864, 8.814, 3.841], [2.365, 6.543, 7.568], [8.243, 0.837, 2.503], [1.637, 0.699, 10.448], [1.542, 8.794, 0.953], [1.052, 4.005, 0.234], [2.137, 1.079, 7.572], [8.618, 6.067, 1.313], [5.253, 0.595, 3.305], [10.095, 3.774, 2.393], [0.727, 0.703, 4.699], [2.568, 10.686, 2.824], [6.971, 2.004, 6.736], [9.16, 7.414, 5.815], [2.662, 9.679, 5.981], [10.044, 4.889, 6.869]], "Si": [[4.333, 3.191, 8.963], [5.722, 2.953, 6.078], [1.967, 1.278, 3.636], [4.694, 1.714, 0.075], [9.937, 5.912, 5.439], [9.103, 10.394, 1.707], [4.543, 6.929, 10.344], [7.909, 9.445, 7.898], [1.091, 9.869, 5.228], [6.74, 2.656, 10.322], [4.794, 8.425, 1.608], [8.151, 5.074, 10.814], [9.865, 10.58, 7.429], [6.894, 0.049, 3.304], [1.023, 1.304, 8.886], [4.612, 3.142, 2.007], [6.23, 5.505, 9.628], [6.857, 3.655, 2.319], [4.461, 10.197, 0.028], [8.768, 2.531, 2.906], [9.667, 5.441, 2.558], [9.505, 5.776, 8.281], [5.144, 10.332, 8.095], [5.698, 5.807, 6.8], [7.429, 7.725, 6.019], [0.31, 3.527, 6.944], [0.644, 1.235, 0.959], [0.575, 7.35, 0.724], [6.944, 8.685, 2.554], [6.258, 9.773, 6.003], [9.211, 0.931, 9.99], [3.129, 4.904, 1.987], [9.102, 7.664, 0.796], [2.323, 5.09, 10.593], [7.404, 6.839, 8.212], [2.844, 2.409, 6.466], [1.209, 9.701, 2.392], [4.184, 6.747, 5.185], [8.083, 1.35, 5.617], [1.233, 7.112, 3.633], [5.778, 8.684, 9.574], [3.456, 6.91, 2.964], [2.793, 10.208, 7.61], [7.002, 0.928, 8.092], [3.811, 5.934, 8.369], [4.083, 9.016, 5.19], [4.16, 10.058, 3.137], [4.701, 2.088, 4.062], [8.001, 9.004, 10.093], [7.169, 5.125, 4.162], [1.007, 3.771, 1.958], [6.264, 7.181, 4.109], [2.168, 5.627, 6.078], [2.234, 9.824, 10.465], [9.913, 8.266, 7.057], [10.588, 3.498, 10.061], [1.412, 7.435, 8.699], [10.478, 1.87, 5.427]]}}, "run_times": ["melt and quenches on learned NEPs in LAMMPS, and an anneal on PET-MAD-S 1.6, 6 runs (100 atoms): 4,656 to 5,202 s each on 4 vCPUs (AMD EPYC).", "r²SCAN+rVV10 relaxation in VASP, 6 runs (100 atoms): 288 to 793 s each on 16 vCPUs (AMD EPYC, Intel Xeon).", "r²SCAN response to a field in VASP, with no result, 2 runs: 4,531 to 4,797 s each on 16 vCPUs (AMD EPYC).", "r²SCAN+rVV10 elastic constants in VASP, 6 runs (100 atoms): 464 to 819 s each on 16 vCPUs (AMD EPYC, Intel Xeon).", "HSE06 levels in VASP, 4 runs (100 atoms): 90 to 127 s each on 16 vCPUs (AMD EPYC).", "r²SCAN optical spectrum in VASP, 4 runs (100 atoms): 359 to 526 s each on 16 vCPUs (AMD EPYC).", "r²SCAN response to a field in VASP, 2 runs (100 atoms): 1,517 to 1,971 s each on 16 vCPUs (AMD EPYC).", "r²SCAN+rVV10 force constants in VASP, 2 runs (100 atoms): 489 to 763 s each on 16 vCPUs (AMD EPYC)."]}